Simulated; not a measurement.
{"about": "The threshold displacement energy is the least kinetic energy that one atom of a crystal has to be given for a defect to be left behind. It decides which ions and electrons damage the crystal in plasma etching, ion implantation and electron microscopy, and it depends strongly on the direction of the kick.", "case": "B, bonded to 3 N, in BN (hexagonal BN structure), kicked in one direction (about 3° off [0 0 0 1], 88° from pointing at a bonded neighbour)", "series": ["Displacing B, bonded to 3 N, in BN (hexagonal BN structure), as the kick's direction (indexed in hexagonal axes) changes", "Displacing an atom A, bonded to 3 X, in crystals AX of the hexagonal BN structure, with the kick's direction fixed (about 3° off [0 0 0 1], 88° from pointing at a bonded neighbour), as the crystal changes"], "method": "Born–Oppenheimer molecular dynamics in r²SCAN, in VASP (plane waves to 400 eV, the PAW files B_GW, N_GW_new, the Γ point alone, no spin, and Gaussian smearing of 0.1 eV), in a cell of 192 atoms at the lattice constants of r²SCAN+rVV10. One atom of the relaxed crystal is given the kick, and our own velocity Verlet integrator moves the atoms on VASP's forces. Friction on the half of the atoms that lie farthest from the kick stands in for the rest of the crystal. A trajectory ends once every atom is back on a site of its own element, though not necessarily its first one, or once the damage has stopped changing. What is left is then relaxed, and counts as damage if an atom is still out of place and the cell lies over 0.5 eV above the perfect one. The kick is raised in strides of 20%, or more while no atom gets far, and the first stride that leaves damage is halved. Where an atom first went over 1.8 bonds and came back, at under two thirds of the threshold, the kicks 9.5% on either side are tried too. This is the bulk crystal, in which the next layer stops an atom that would leave a monolayer.", "limits": "The nuclei are classical and start at rest, with no thermal or zero-point motion, which would blur the threshold. The electrons stay in their lowest state without spin, so excited states and doping play no part. The cell as a whole is neutral, though a vacancy and an interstitial in it can take opposite charges. Damage counts as lasting if it's still there at the end, however small the barrier to its healing, so much of it may not survive at room temperature. A stronger kick doesn't always leave more damage, and a narrow window of damage can be missed between the kicks that were tried, or below them.", "tests_of_the_method": "The cell's size, the friction and the rules for ending a trajectory were tested without DFT, on 180 thresholds in eight classical models of Si, diamond, SiC, GaN, CdTe, quartz and MgO, against longer runs in cells of about 4,000 atoms with no friction, and with the damage relaxed in both. Of the thresholds for any damage, 60% were the same and 86% within 20%, but 8% differed by over a factor of 1.5, and those for a vacancy and an interstitial did about as well. In the same models a search in steps of 9.5% found a lower window of damage in a tenth of the cases, a median 30% lower. The PAW files' errors at short range are from two free atoms' energy in r²SCAN, in VASP at 400 eV, less that with all electrons, in PySCF. Of 24 relaxed vacancy–interstitial pairs that were drawn at random (in Al2O3, AlN, GaAs, Ge, MgO, Si3N4, SiC, SiGe, SiO2), and run for 0.5 ps at about 250 K, 24 lasted. ", "lab_check": "In crystals of this sort these thresholds haven't been checked against measurements. In oxides, the same method's least thresholds for O came out 60% and 72% under two measured ones.", "crystal_in_r²SCAN": {"name": "BN (hexagonal BN structure)", "axes_in_which_directions_are_indexed_Å": {"a": [2.498, 0.0, 0.0], "b": [-1.249, 2.164, 0.0], "c": [0.0, 0.0, 6.498]}, "volume_per_atom_Å³": 8.78, "masses_Da": {"B": 10.81, "N": 14.01}, "shortest_distance_between_the_supercell's_images_Å": 13.0, "the_struck_atom's_bonds_Å": {"N": [1.44, 1.44, 1.44]}, "note": "The cell, and so its axes and volume, are r²SCAN+rVV10's.", "the_struck_atom's_Bader_charge": 2.22, "mean_Bader_charges": {"B": 2.21, "N": -2.22}}, "direction": {"name": "about 3° off [0 0 0 1], 88° from pointing at a bonded neighbour", "unit_vector": [0.052, 0.007, 0.999], "atoms_near_its_line": [{"element": "N", "ahead_Å": 3.24, "aside_Å": 0.17}, {"element": "B", "ahead_Å": 3.26, "aside_Å": 1.43}, {"element": "B", "ahead_Å": 3.3, "aside_Å": 1.31}]}, "threshold_displacement_energy_in_r²SCAN": {"for_any_lasting_damage": {"eV": 37.4, "between_eV": [35.7, 39.1]}, "for_a_vacancy_and_an_interstitial": {"eV": 37.4, "between_eV": [35.7, 39.1]}, "about": "Each is the middle of the two kicks that it lies between. The second needs an empty site: one that is left over when as many sites as possible are each given an atom of their own, within 0.8 of their shortest bond, or 0.65 for an atom of another element that has a nearer site. The second is usually sought up to three times the first, or 153 eV. The first also counts switched bonds and swapped atoms, if they cost over 0.5 eV. Either counts damage among any of the crystal's elements, and not only the struck one."}, "kicks_tried_in_r²SCAN": [{"kick_eV": 11.9, "outcome": "no damage: the crystal healed", "farthest_move_of_the_struck_atom_Å": 1.51, "most_kinetic_energy_of_another_atom_eV": 1.4, "fs": 120, "steps": 62, "drift_in_energy_as_percent_of_the_kick": 1.7}, {"kick_eV": 14.3, "outcome": "no damage: the crystal healed", "farthest_move_of_the_struck_atom_Å": 1.73, "most_kinetic_energy_of_another_atom_eV": 1.5, "fs": 100, "steps": 68, "drift_in_energy_as_percent_of_the_kick": 1.4}, {"kick_eV": 17.2, "outcome": "no damage: the crystal healed", "farthest_move_of_the_struck_atom_Å": 1.92, "most_kinetic_energy_of_another_atom_eV": 1.5, "fs": 186, "steps": 136, "drift_in_energy_as_percent_of_the_kick": 1.8}, {"kick_eV": 20.6, "outcome": "no damage: the crystal healed", "farthest_move_of_the_struck_atom_Å": 2.07, "most_kinetic_energy_of_another_atom_eV": 1.8, "fs": 201, "steps": 156, "drift_in_energy_as_percent_of_the_kick": 1.8}, {"kick_eV": 24.8, "outcome": "no damage: the crystal healed", "farthest_move_of_the_struck_atom_Å": 2.2, "most_kinetic_energy_of_another_atom_eV": 4.7, "fs": 110, "steps": 92, "drift_in_energy_as_percent_of_the_kick": -0.6}, {"kick_eV": 29.7, "outcome": "no damage: the crystal healed", "farthest_move_of_the_struck_atom_Å": 2.3, "most_kinetic_energy_of_another_atom_eV": 8.9, "fs": 102, "steps": 88, "drift_in_energy_as_percent_of_the_kick": -0.1}, {"kick_eV": 35.7, "outcome": "no damage: the crystal healed", "farthest_move_of_the_struck_atom_Å": 2.39, "most_kinetic_energy_of_another_atom_eV": 14.4, "fs": 197, "steps": 153, "drift_in_energy_as_percent_of_the_kick": -0.5}, {"kick_eV": 39.1, "outcome": "damage (empty sites: 1 N; atoms between sites or sharing one: 1 N; atoms that are shifted, but keep their neighbours: 1 B)", "farthest_move_of_the_struck_atom_Å": 2.43, "most_kinetic_energy_of_another_atom_eV": 17.5, "stored_energy_eV": 9.33, "fs": 392, "steps": 230, "drift_in_energy_as_percent_of_the_kick": -1.3}, {"kick_eV": 42.8, "outcome": "damage (empty sites: 1 N; atoms between sites or sharing one: 1 N; atoms that are shifted, but keep their neighbours: 1 B)", "farthest_move_of_the_struck_atom_Å": 2.46, "most_kinetic_energy_of_another_atom_eV": 20.9, "stored_energy_eV": 9.33, "fs": 330, "steps": 207, "drift_in_energy_as_percent_of_the_kick": -1.0}], "course_of_the_weakest_damaging_kick_in_r²SCAN": {"kick_eV": 39.1, "columns": ["fs", "the struck atom's distance from its site, Å", "its kinetic energy, eV", "the cell's potential energy, eV"], "rows": [[2.13, 0.56, 36.81, 2.29], [2.99, 0.77, 34.81, 4.26], [4.76, 1.2, 30.21, 8.69], [7.14, 1.73, 25.04, 13.33], [10.31, 2.31, 8.84, 27.45], [15.24, 2.37, 1.37, 19.03], [22.97, 2.17, 1.44, 25.1], [34.95, 1.48, 4.58, 23.31], [50.59, 0.26, 3.61, 25.15], [76.27, 0.44, 4.11, 22.16], [114.59, 0.55, 1.74, 22.83], [171.14, 0.79, 1.5, 20.03], [256.57, 0.47, 0.28, 17.4], [385.86, 0.18, 0.6, 13.92]], "highest_potential_energy": {"eV": 29.41, "as_percent_of_the_kick": 75, "fs": 10.9, "the_struck_atom's_distance_from_its_site_Å": 2.37}, "most_kinetic_energy_of_another_atom": {"element": "N", "eV": 17.51, "fs": 13.8}, "closest_approaches_Å": {"B–B": 1.65, "B–N": 0.92, "N–N": 1.23}, "error_of_the_PAW_files_for_two_free_atoms_that_close_as_percent_of_the_kick": {"B–N": 0.0, "N–N": 0.2}}, "what_it_leaves_in_r²SCAN": {"kick_eV": 39.1, "the_struck_atom_ends": "on its own site, 0.0 Å from its start", "empty_sites": [{"element": "N", "from_the_struck_atom's_site_Å": 3.25}], "atoms_out_of_place": 2, "those_atoms": [{"atom": "another N (number 2)", "moved_Å": 2.5, "nearest_site": "N", "from_that_site_Å": 1.52, "from_the_nearest_empty_site_or_its_periodic_image_Å": 2.5, "neighbours_Å": [["B", 1.41], ["B", 1.47], ["N", 1.51]]}, {"atom": "another B (number 161)", "moved_Å": 0.73, "nearest_site": "B", "from_that_site_Å": 0.73, "from_the_nearest_empty_site_or_its_periodic_image_Å": 1.97, "neighbours_Å": [["N", 1.41], ["N", 1.44], ["N", 1.46]], "note": "It keeps the neighbours that it started with."}], "atoms_that_took_a_like_atom's_site": 0, "stored_energy_eV": 9.33, "stored_as_percent_of_the_kick": 24}, "energies_by_method": {"about": "Single points in VASP, without spin, on the r²SCAN structures from the kick of 39.1 eV, each less the perfect cell's energy in the same method. They show how far the methods agree on the energies behind the threshold, and aren't thresholds themselves.", "potential_energy_of_its_highest_frame": {"r²SCAN": {"eV": 29.41}, "PBEsol": {"eV": 28.6, "percent_over_r²SCAN": -2.8}, "RPBE": {"eV": 28.73, "percent_over_r²SCAN": -2.3}, "HSE06": {"eV": 30.41, "percent_over_r²SCAN": 3.4}, "with_other_settings": {"r²SCAN on four k-points": {"eV": 29.42, "percent_over_r²SCAN": 0.0}, "r²SCAN at 900 eV, with the PAW files B_h_GW, N_h_GW": {"eV": 29.27, "percent_over_r²SCAN": -0.5}}, "the_methods_agree_on_its_sign": true}, "energy_stored_in_the_relaxed_damage": {"r²SCAN": {"eV": 9.33}, "PBEsol": {"eV": 8.77, "percent_over_r²SCAN": -6.0}, "RPBE": {"eV": 8.89, "percent_over_r²SCAN": -4.7}, "HSE06": {"eV": 9.41, "percent_over_r²SCAN": 0.9}, "with_other_settings": {"r²SCAN on four k-points": {"eV": 9.35, "percent_over_r²SCAN": 0.2}, "r²SCAN at 900 eV, with the PAW files B_h_GW, N_h_GW": {"eV": 9.36, "percent_over_r²SCAN": 0.3}}, "the_methods_agree_on_its_sign": true}, "spin": "In r²SCAN, a start from parallel moments on the atoms around the damage finds no lower state with spin."}, "projectiles_from_r²SCAN's_threshold_for_any_damage": {"about": "The least energy with which each could hand a free atom of this element 37.4 eV, in one head-on collision. These aren't a real ion's thresholds: it loses energy on its way in and pushes on several atoms at once, but in a compound can hand on more by way of another element's atom.", "ions_eV": {"H": 120.0, "He": 47.4, "B": 37.4, "F": 40.5, "Ar": 55.8, "As": 84.9, "Xe": 133.0}, "electron_keV": 159.0}, "structures": {"about": "Lengths are in Å, positions are Cartesian, and atoms are counted from 0.", "primitive_cell": {"symbols": ["B", "B", "N", "N"], "cell": [[2.4985, 0.0, 0.0], [-1.2492, 2.1637, 0.0], [0.0, 0.0, 6.4979]], "positions": [[0.0, 1.4425, 1.6245], [1.2492, 0.7212, 4.8734], [0.0, 1.4425, 4.8734], [1.2492, 0.7212, 1.6245]]}, "struck_atom_of_the_primitive_cell": 0, "supercell_in_primitive_vectors": [[0, 0, 2], [5, 4, 1], [-1, 4, 1]], "struck_atom_of_the_supercell": {"number": 0, "starts_at": [0.0, 1.442, 1.624]}, "supercell_after_the_kick_of_39.1_eV": {"symbols": ["B", "B", "N", "N", "B", "B", "N", "N", "B", "B", "N", "N", "B", "B", "N", "N", "B", "B", "N", "N", "B", "B", "N", "N", "B", "B", "N", "N", "B", "B", "N", "N", "B", "B", "N", "N", "B", "B", "N", "N", "B", "B", "N", "N", "B", "B", "N", "N", "B", "B", "N", "N", "B", "B", "N", "N", "B", "B", "N", "N", "B", "B", "N", "N", "B", "B", "N", "N", "B", "B", "N", "N", "B", "B", "N", "N", "B", "B", "N", "N", "B", "B", "N", "N", "B", "B", "N", "N", "B", "B", "N", "N", "B", "B", "N", "N", "B", "B", "N", "N", "B", "B", "N", "N", "B", "B", "N", "N", "B", "B", "N", "N", "B", "B", "N", "N", "B", "B", "N", "N", "B", "B", "N", "N", "B", "B", "N", "N", "B", "B", "N", "N", "B", "B", "N", "N", "B", "B", "N", "N", "B", "B", "N", "N", "B", "B", "N", "N", "B", "B", "N", "N", "B", "B", "N", "N", "B", "B", "N", "N", "B", "B", "N", "N", "B", "B", "N", "N", "B", "B", "N", "N", "B", "B", "N", "N", "B", "B", "N", "N", "B", "B", "N", "N", "B", "B", "N", "N", "B", "B", "N", "N"], "cell": [[0.0, 0.0, 12.9958], [7.4954, 8.6549, 6.4979], [-7.4954, 8.6549, 6.4979]], "positions": [[0.01, 1.45, 1.6], [1.1, 0.9, 4.84], [-1.66, 1.15, 6.72], [1.26, 0.73, 1.61], [0.08, 1.46, 8.21], [1.18, 0.7, 11.4], [-0.07, 1.42, 11.38], [1.3, 0.72, 8.24], [-1.25, 3.62, 8.23], [-0.09, 2.87, 11.4], [-1.34, 3.6, 11.4], [0.02, 2.89, 8.22], [-1.23, 3.61, 14.58], [0.05, 2.72, 17.8], [-1.24, 3.46, 17.76], [0.02, 2.89, 14.59], [-2.49, 5.78, 8.19], [-1.35, 5.04, 11.4], [-2.6, 5.77, 11.4], [-1.23, 5.06, 8.21], [-2.48, 5.77, 14.59], [-1.27, 4.94, 17.81], [-2.53, 5.69, 17.83], [-1.23, 5.05, 14.59], [-3.73, 7.94, 8.14], [-2.6, 7.21, 11.39], [-3.86, 7.95, 11.39], [-2.48, 7.22, 8.15], [-3.72, 7.93, 14.64], [-2.54, 7.15, 17.87], [-3.8, 7.89, 17.88], [-2.48, 7.21, 14.61], [-4.98, 10.1, 8.12], [-3.83, 9.39, 11.37], [-5.07, 10.12, 11.36], [-3.73, 9.38, 8.12], [-4.95, 10.1, 14.69], [-3.81, 9.34, 17.89], [-5.06, 10.06, 17.9], [-3.72, 9.38, 14.65], [1.27, 3.61, 8.18], [2.42, 2.85, 11.39], [1.17, 3.58, 11.4], [2.52, 2.89, 8.16], [1.27, 3.61, 14.6], [2.47, 2.9, 17.86], [1.21, 3.58, 17.85], [2.51, 2.89, 14.61], [0.01, 5.78, 8.15], [1.15, 5.02, 11.38], [-0.1, 5.75, 11.39], [1.27, 5.05, 8.14], [0.02, 5.77, 14.6], [1.2, 5.02, 17.86], [-0.05, 5.72, 17.85], [1.27, 5.05, 14.61], [-1.23, 7.94, 8.12], [-0.1, 7.19, 11.36], [-1.35, 7.92, 11.37], [0.02, 7.22, 8.11], [-1.23, 7.94, 14.62], [-0.06, 7.17, 17.87], [-1.31, 7.89, 17.87], [0.02, 7.22, 14.62], [-2.48, 10.1, 8.11], [-1.33, 9.37, 11.36], [-2.58, 10.1, 11.37], [-1.23, 9.38, 8.1], [-2.47, 10.1, 14.63], [-1.31, 9.34, 17.88], [-2.56, 10.07, 17.89], [-1.23, 9.38, 14.63], [-3.73, 12.27, 14.63], [-2.57, 11.51, 17.87], [-3.83, 12.23, 17.86], [-2.48, 11.54, 14.62], [-3.73, 12.26, 21.11], [-2.55, 11.54, 24.37], [-3.79, 12.27, 24.37], [-2.48, 11.54, 21.11], [2.52, 5.77, 8.1], [3.65, 5.01, 11.33], [2.4, 5.74, 11.34], [3.77, 5.05, 8.1], [2.52, 5.78, 14.63], [3.7, 5.05, 17.88], [2.44, 5.76, 17.87], [3.77, 5.05, 14.62], [1.26, 7.94, 8.07], [2.39, 7.18, 11.3], [1.15, 7.91, 11.3], [2.51, 7.21, 8.07], [1.27, 7.94, 14.64], [2.44, 7.2, 17.87], [1.18, 7.91, 17.87], [2.52, 7.22, 14.64], [0.02, 10.1, 8.07], [1.15, 9.35, 11.26], [-0.08, 10.08, 11.32], [1.27, 9.38, 8.05], [0.02, 10.1, 14.64], [1.18, 9.36, 17.87], [-0.07, 10.08, 17.88], [1.26, 9.38, 14.65], [-1.23, 12.27, 14.62], [-0.08, 11.53, 17.87], [-1.33, 12.25, 17.86], [0.02, 11.55, 14.63], [-1.23, 12.26, 21.1], [-0.06, 11.52, 24.33], [-1.3, 12.25, 24.36], [0.02, 11.54, 21.08], [-2.48, 14.43, 14.6], [-1.33, 13.69, 17.85], [-2.6, 14.39, 17.8], [-1.23, 13.71, 14.61], [-2.48, 14.42, 21.13], [-1.3, 13.69, 24.37], [-2.55, 14.42, 24.37], [-1.23, 13.7, 21.13], [3.76, 7.94, 8.07], [4.88, 7.17, 11.34], [3.64, 7.89, 11.26], [5.01, 7.22, 8.09], [3.76, 7.96, 14.62], [4.93, 7.21, 17.87], [3.68, 7.93, 17.87], [5.02, 7.21, 14.63], [2.52, 10.09, 8.05], [3.63, 9.34, 11.16], [2.4, 10.07, 11.17], [3.76, 9.38, 8.05], [2.51, 10.1, 14.65], [3.67, 9.37, 17.86], [2.42, 10.09, 17.87], [3.75, 9.38, 14.61], [1.27, 12.27, 14.65], [2.41, 11.54, 17.87], [1.16, 12.27, 17.87], [2.51, 11.55, 14.67], [1.27, 12.25, 21.08], [2.44, 11.51, 24.23], [1.19, 12.24, 24.3], [2.52, 11.54, 21.05], [0.02, 14.43, 14.63], [1.15, 13.72, 17.87], [-0.1, 14.45, 17.86], [1.26, 13.71, 14.65], [0.03, 14.4, 21.15], [1.2, 13.68, 24.34], [-0.05, 14.41, 24.37], [1.28, 13.69, 21.11], [-1.23, 16.6, 14.6], [-0.12, 15.91, 17.92], [-1.38, 16.54, 18.03], [0.01, 15.88, 14.62], [-1.21, 16.52, 21.15], [-0.06, 15.85, 24.38], [-1.31, 16.58, 24.36], [0.04, 15.84, 21.2], [5.01, 10.1, 8.07], [5.81, 9.24, 11.93], [4.88, 10.04, 11.14], [6.26, 9.38, 8.08], [4.98, 10.17, 14.36], [6.17, 9.37, 17.88], [4.92, 10.1, 17.87], [6.34, 9.33, 14.56], [3.76, 12.28, 14.73], [4.9, 11.54, 17.88], [3.65, 12.28, 17.88], [5.0, 11.58, 14.76], [3.77, 12.26, 21.06], [4.95, 11.46, 24.2], [3.7, 12.21, 24.22], [5.01, 11.54, 21.06], [2.51, 14.44, 14.67], [3.64, 13.73, 17.89], [2.38, 14.47, 17.89], [3.76, 13.73, 14.72], [2.52, 14.42, 21.11], [3.7, 13.65, 24.3], [2.45, 14.39, 24.34], [3.77, 13.7, 21.08], [1.26, 16.6, 14.62], [2.36, 15.94, 17.89], [1.09, 16.72, 17.89], [2.51, 15.88, 14.65], [1.28, 16.58, 21.19], [2.45, 15.83, 24.37], [1.19, 16.56, 24.39], [2.52, 15.86, 21.15]]}}, "run_times": ["r²SCAN+rVV10 relaxation of the crystal's own cell in VASP (4 atoms): 203 s on 16 vCPUs (Intel Xeon).", "r²SCAN relaxation in VASP (192 atoms): 272 s on 32 vCPUs (Intel Xeon).", "a leg of a r²SCAN trajectory in VASP, 14 runs (192 atoms): 620 to 3,638 s each on 32 vCPUs (AMD EPYC).", "r²SCAN relaxation after a trajectory, in VASP, 2 runs (192 atoms): 379 to 539 s each on 32 vCPUs (AMD EPYC).", "single points in VASP (r²SCAN, PBEsol, RPBE), 3 runs (192 atoms): 157 to 576 s each on 32 vCPUs (AMD EPYC, Intel Xeon).", "single point in VASP (r²SCAN), 7 runs (192 atoms): 141 to 1,112 s each on 32 vCPUs (AMD EPYC, Intel Xeon).", "single points in VASP (r²SCAN, HSE06), 3 runs (192 atoms): 625 to 1,588 s each on 32 vCPUs (AMD EPYC, Intel Xeon).", "r²SCAN single point in VASP, with Bader's charges by critic2 (192 atoms): 228 s on 32 vCPUs (AMD EPYC)."]}